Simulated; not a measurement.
{"formula": "La2SnSi2", "space_group": "Cmmm", "property": "orbital make-up of the electronic states", "method": {"name": "r²SCAN, with Löwdin's projections of the states", "program": "our DFT code", "known_error": "In our tests on 61 crystals, our DFT code and VASP agreed within 0.05 eV on a centre and 1 point on a share nine times in ten, but another choice of orbitals often changes a share by 10 to 60% of itself, and typically moves a centre by 0.1 eV, or by 0.3 for an early metal's d and 0.7 for a metal's p."}, "notes": ["Our DFT code projects the states on free atoms' orbitals, made orthogonal by Löwdin's method, and our own script averages over energy, so counts and shares are approximate.", "A shell's centre is the mean energy of the middle 80% of its filled states, over all its element's atoms, and its marks are the means around their 10% and 90% points. Its count includes its share of the bonds, so a formally empty shell has one too.", "Energies are from the Fermi level, and states are counted down to −12 eV, or −17 for La 5d, Sn 5s, Sn 5p and Si 3p. A shell may have gaps between its marks, so its centre is a mean and needn't be a level. Weight in a distant band can pull a mark far out, and the centre too.", "Densities of states are of both spins, and are converged to about 5%, except beside narrow peaks and in dips. Those at the Fermi level are averaged over about 0.1 eV, so beside a steep edge they take in its tail.", "The rest of the states lies in shells that aren't named, such as most elements' outer s, or in no orbital, as between the atoms. Most metals' empty p shells aren't projected on, so their neighbours' counts and shares take in part of that weight.", "The d shell of La is wide enough to take in part of the neighbours' states, so its weight in the filled states and at the Fermi level can be too high.", "The f shell of La is empty in the free atom, so its count is mixed in from other states, and its weight in the filled states and at the Fermi level depends much on the projection.", "These states are calculated without spin–orbit coupling, which would split Sn 5p."], "caution": "The crystal's structure or ground state is in some doubt; see the notes after the results.", "values": {"filled_shells": {"La 5d": {"electrons_per_atom": 2.2, "centre_eV": -2.33, "lower_mark_eV": -7.3, "upper_mark_eV": -0.4}, "La 4f": {"electrons_per_atom": 0.2, "centre_eV": -1.55, "lower_mark_eV": -5.1, "upper_mark_eV": -0.1}, "Sn 5s": {"electrons_per_atom": 1.5, "centre_eV": -7.02, "lower_mark_eV": -8.4, "upper_mark_eV": -2.4}, "Sn 5p": {"electrons_per_atom": 2.6, "centre_eV": -2.13, "lower_mark_eV": -4.8, "upper_mark_eV": -0.5}, "Si 3p": {"electrons_per_atom": 2.7, "centre_eV": -3.29, "lower_mark_eV": -7.5, "upper_mark_eV": -1.3}}, "states_at_the_fermi_level_per_eV_per_atom": 0.55, "mean_states_per_eV_per_atom_in_ranges_from_the_fermi_level": {"−1.5 to 0 eV": 0.5, "−0.3 to 0 eV": 0.52, "0 to 0.3 eV": 0.52, "0 to 1.5 eV": 0.66}, "shares_at_the_fermi_level_percent": {"La 5d": 43, "Sn 5p": 24, "Si 3p": 14, "La 4f": 9, "Sn 5s": 2, "the rest": 7}, "states_at_the_fermi_level_per_eV_per_atom_of_its_element": {"La 5d": 0.59, "La 4f": 0.12, "Sn 5s": 0.063, "Sn 5p": 0.66, "Si 3p": 0.2}}, "structure": {"cell": {"a": 3.927, "b": 14.586, "c": 4.453}, "sites": [["La", "4i", 0, 0.1313, 0], ["Sn", "2c", 0.5, 0, 0.5], ["Si", "4j", 0, 0.2962, 0.5]], "relaxed_in": "r²SCAN", "starting_structure": "a calculated one from the Alexandria database"}, "ground_state": {"method": "r²SCAN", "program": "our DFT code", "energy_above_hull_meV_per_atom": 8, "magnetic_order": "none"}, "notes_on_the_results": {"notes": ["Within 1.5 eV of the Fermi level the density of states, per eV and atom and averaged over about 0.1 eV, is highest (1.10) at the upper end of that range. Within 1.5 eV of the Fermi level it is lowest (0.39) at −0.55 eV.", "The remaining notes are on the crystal's structure and ground state.", "Learned potentials relaxed some other structures of this formula and put them higher, and DFT didn't calculate them, so one may still be lower."]}, "run_times": {"this_property": ["Our DFT code, r²SCAN single point with density of states (5 atoms, 648 k-points, 4,335-point k-mesh for the density of states): 16 s on 16 vCPUs (AMD EPYC)."]}}